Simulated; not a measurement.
{"formula": "Ba2ZnGa", "space_group": "P2_1/m", "property": "magnetic moments under pressure", "method": {"name": "r²SCAN, from cells of slightly less and more volume with the shape and atoms relaxed, at 0 K", "program": "dft", "known_error": "In our tests of r²SCAN on three strongly magnetic metals, the net moment's fall with pressure was within 12% of the measured one in two of them, but three times too small in YFe₂, and in 29 crystals whose d ln m/d ln V was 1 or more, another meta-GGA found no magnetic order in half, and typically differed by a factor of two in the rest."}, "caution": "The crystal's structure or ground state is in some doubt; see the notes after the results.", "structure": {"cell": {"a": 6.114, "b": 4.644, "c": 9.793, "beta": 97.8}, "sites": [["Ba", "2e", 0.2246, 0.25, 0.4202], ["Ba", "2e", 0.73, 0.25, 0.9293], ["Zn", "2e", 0.6924, 0.25, 0.2726], ["Ga", "2e", 0.1927, 0.25, 0.7682]], "relaxed_in": "r²SCAN", "starting_structure": "a calculated one from the Alexandria database"}, "values": {"log_moment_slope_with_log_volume": 4.41, "hydrostatic_bulk_modulus_GPa": 24.6}, "ground_state": {"method": "r²SCAN", "program": "dft", "energy_above_hull_meV_per_atom": 6, "magnetic_order": "ferromagnetic", "kind_of_order_is_decided_in_this_method": false}, "notes_on_the_results": {"notes": ["With 2% less and more volume (steps of 0.02 in ln V), and the shape and atoms relaxed, in the same magnetic order, the pressure changes by +0.51 and −0.47 GPa, which is a bulk modulus of 24.6 GPa. Each 1% of volume changes a by 0.35%, b by 0.32% and c by 0.34%, and the angles too.", "The integral of the spin density's size, which is 0.16 μB per atom, changes by −9.73% when squeezed and by +7.93% when stretched, so d ln m/d ln V is 4.41. The net moment changes by −0.055 and +0.044 μB per formula unit.", "The remaining notes are on the crystal's structure and ground state.", "Learned potentials relaxed some other structures of this formula and put them higher, and DFT didn't calculate them, so one may still be lower.", "The magnetic order is undecided, since the lowest states are too close to rank with confidence. DFT often gives a metal weak moments that the real one lacks, so this one's may not be real."]}, "run_times": {"this_property": ["r²SCAN relaxation in a fixed cell, 7 runs (8 atoms, 324 k-points, spin-polarised): from 31 s (1 step) to 70 s (4 steps) on 16 vCPUs (AMD EPYC), summing to 6.4 min."]}}